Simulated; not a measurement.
{"series": "A metal's adatom takes a ligand from the terrace and desorbs (the metal and its face: Nb on Nb(110); the element that it takes: F; its other ligands, which are O atoms: 1; the atoms of that element on the cell's terrace: 1)", "what_changes": "the atoms of that element that it already has", "about": "These values are gathered from the members' own records, and the series may have further members that aren't given here. A pair of members is compared in the methods that have both. The methods disagree on it if two put it in opposite orders, each by more than any stated margin, and it's otherwise too close to tell if one is within that margin. Signs are counted likewise. A percentage is null where the mean size is within the margin. Agreement between methods doesn't show that they're right.", "quantities": [{"quantity": "the barrier to the ligand's uptake, from the lowest earlier minimum, in eV", "methods_and_checks": ["Plane-wave PAW DFT on slabs in the DFT code, with no zero-point terms. A learned potential proposed the structures, r²SCAN+rVV10 converged them, and any other method is a single point on those. This sort of step hasn't been checked against measurements. In a related check of 14 measured bonds of H, O, Cl and I atoms to metals, r²SCAN+rVV10 overbound by a mean 12% (28% in the four with a halogen), where RPBE erred by 5%. RPBE has no dispersion term, so can put a state that dispersion binds, as it does a large adsorbed molecule, far too high. The methods' agreement is therefore also counted without it. Each member's path starts from just one arrangement. So a difference of several tenths of an eV, or as much as a barrier itself, may only reflect the side from which the ligand comes, or a missed path."], "members": [{"member": "0", "note": "Its own record lists a doubt. It counts from a form of the surface 0.12 eV below the prepared one.", "r²SCAN+rVV10": 0.46, "rev-vdW-DF2": 0.36, "RPBE": 0.31}, {"member": "1", "note": "Its own record lists a doubt. One of its adsorbed product's ligands still sits in a hollow of the terrace. The barrier counts from before a move of 2.0 Å to the path's start, whose own saddle wasn't located. ", "r²SCAN+rVV10": 0.67, "rev-vdW-DF2": 0.61, "RPBE": 0.62}, {"member": "2", "note": "Its own record lists a doubt. Its saddle is very loose, or another motion's. The barrier counts from before a move of 3.3 Å to the path's start, whose own saddle wasn't located. Its path ends 0.20 eV above the lowest adsorbed product found. ", "r²SCAN+rVV10": 0.66, "rev-vdW-DF2": 0.6, "RPBE": 0.55}], "agreement": {"margin": 0.03, "all methods but RPBE": {"on_each_member's_sign": {"agree": 3, "disagree": 0}, "on_each_pair's_order": {"agree": 2, "disagree": 0, "too_close_to_tell": 1}}, "all methods": {"on_each_member's_sign": {"agree": 3, "disagree": 0}, "on_each_pair's_order": {"agree": 2, "disagree": 0, "too_close_to_tell": 1}}, "rev-vdW-DF2 against r²SCAN+rVV10": {"on_each_member's_sign": {"agree": 3, "disagree": 0}, "on_each_pair's_order": {"agree": 2, "disagree": 0, "too_close_to_tell": 1}, "mean_difference": -0.0733, "mean_absolute_difference_as_percent_of_the_mean_size": 12.3, "mean_absolute_difference_in_changes_between_members_as_percent_of_their_mean_size": 19.0}, "RPBE against r²SCAN+rVV10": {"on_each_member's_sign": {"agree": 3, "disagree": 0}, "on_each_pair's_order": {"agree": 2, "disagree": 0, "too_close_to_tell": 1}, "mean_difference": -0.103, "mean_absolute_difference_as_percent_of_the_mean_size": 17.3, "mean_absolute_difference_in_changes_between_members_as_percent_of_their_mean_size": 47.6}}}, {"quantity": "the reaction energy of the ligand's uptake, to the lowest adsorbed product found, in eV", "methods_and_checks": ["Plane-wave PAW DFT on slabs in the DFT code, with no zero-point terms. A learned potential proposed the structures, r²SCAN+rVV10 converged them, and any other method is a single point on those. This sort of step hasn't been checked against measurements. In a related check of 14 measured bonds of H, O, Cl and I atoms to metals, r²SCAN+rVV10 overbound by a mean 12% (28% in the four with a halogen), where RPBE erred by 5%. RPBE has no dispersion term, so can put a state that dispersion binds, as it does a large adsorbed molecule, far too high. The methods' agreement is therefore also counted without it."], "members": [{"member": "0", "note": "Its own record lists a doubt. It counts from a form of the surface 0.12 eV below the prepared one.", "r²SCAN+rVV10": -0.02, "rev-vdW-DF2": -0.15, "RPBE": -0.22}, {"member": "1", "note": "Its own record lists a doubt. One of its adsorbed product's ligands still sits in a hollow of the terrace.", "r²SCAN+rVV10": 0.58}, {"member": "2", "note": "Its own record lists a doubt.", "r²SCAN+rVV10": 0.33, "rev-vdW-DF2": 0.29, "RPBE": 0.23}]}, {"quantity": "the desorption energy of the lowest adsorbed product found, in eV", "methods_and_checks": ["Plane-wave PAW DFT on slabs in the DFT code, with no zero-point terms. A learned potential proposed the structures, r²SCAN+rVV10 converged them, and any other method is a single point on those. This sort of step hasn't been checked against measurements. In a related check of 14 measured bonds of H, O, Cl and I atoms to metals, r²SCAN+rVV10 overbound by a mean 12% (28% in the four with a halogen), where RPBE erred by 5%. RPBE has no dispersion term, so can put a state that dispersion binds, as it does a large adsorbed molecule, far too high. The methods' agreement is therefore also counted without it."], "members": [{"member": "0", "note": "Its own record lists a doubt.", "r²SCAN+rVV10": 5.59, "rev-vdW-DF2": 5.32, "RPBE": 4.07}, {"member": "1", "note": "Its own record lists a doubt. One of its adsorbed product's ligands still sits in a hollow of the terrace.", "r²SCAN+rVV10": 4.42, "rev-vdW-DF2": 3.92}, {"member": "2", "note": "Its own record lists a doubt.", "r²SCAN+rVV10": 3.65, "rev-vdW-DF2": 3.02, "RPBE": 1.65}]}, {"quantity": "the reaction energy, to the product in the gas, in eV", "methods_and_checks": ["Plane-wave PAW DFT on slabs in the DFT code, with no zero-point terms. A learned potential proposed the structures, r²SCAN+rVV10 converged them, and any other method is a single point on those. This sort of step hasn't been checked against measurements. In a related check of 14 measured bonds of H, O, Cl and I atoms to metals, r²SCAN+rVV10 overbound by a mean 12% (28% in the four with a halogen), where RPBE erred by 5%. RPBE has no dispersion term, so can put a state that dispersion binds, as it does a large adsorbed molecule, far too high. The methods' agreement is therefore also counted without it."], "members": [{"member": "0", "note": "Its own record lists a doubt. It counts from a form of the surface 0.12 eV below the prepared one.", "r²SCAN+rVV10": 5.57, "rev-vdW-DF2": 5.18, "RPBE": 3.85}, {"member": "1", "note": "Its own record lists a doubt. One of its adsorbed product's ligands still sits in a hollow of the terrace.", "r²SCAN+rVV10": 5.0, "rev-vdW-DF2": 4.44, "RPBE": 3.01}, {"member": "2", "note": "Its own record lists a doubt.", "r²SCAN+rVV10": 3.98, "rev-vdW-DF2": 3.3, "RPBE": 1.88}], "agreement": {"margin": 0.03, "all methods but RPBE": {"on_each_member's_sign": {"agree": 3, "disagree": 0}, "on_each_pair's_order": {"agree": 3, "disagree": 0}}, "all methods": {"on_each_member's_sign": {"agree": 3, "disagree": 0}, "on_each_pair's_order": {"agree": 3, "disagree": 0}}, "rev-vdW-DF2 against r²SCAN+rVV10": {"on_each_member's_sign": {"agree": 3, "disagree": 0}, "on_each_pair's_order": {"agree": 3, "disagree": 0}, "mean_difference": -0.543, "mean_absolute_difference_as_percent_of_the_mean_size": 11.2, "mean_absolute_difference_in_changes_between_members_as_percent_of_their_mean_size": 18.2}, "RPBE against r²SCAN+rVV10": {"on_each_member's_sign": {"agree": 3, "disagree": 0}, "on_each_pair's_order": {"agree": 3, "disagree": 0}, "mean_difference": -1.94, "mean_absolute_difference_as_percent_of_the_mean_size": 39.9, "mean_absolute_difference_in_changes_between_members_as_percent_of_their_mean_size": 23.9}}}]}